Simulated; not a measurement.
{"series": "Ions by the loss of X from SiI2X2, in the gas", "what_changes": "the ligand X", "about": "These values are gathered from the members' own records, and the series may have further members that aren't given here. A pair of members is compared in the methods that have both. The methods disagree on it if two put it in opposite orders, each by more than any stated margin, and it's otherwise too close to tell if one is within that margin. Signs are counted likewise. A percentage is null where the mean size is within the margin. Agreement between methods doesn't show that they're right.", "quantities": [{"quantity": "the threshold at 0 K of dissociative attachment, with the electron on what is lost, in eV", "methods_and_checks": ["A threshold is the least energy that an electron has to bring for the parts at rest, with no barrier or resonance calculated, and a negative one means that the step gives out energy. Single points in PySCF, in a triple-zeta basis with diffuse functions (quadruple zeta for CCSD(T)), on ωB97X-D3(BJ) structures, with a shared spin–orbit shift and, unless the value is vertical, zero-point energy. A member may never have been made. Each ion has the lowest form that any start reached. Other isomers weren't searched for, and may lie lower. Thresholds of attachment aren't checked against measurements."], "members": [{"member": "e⁻ + SiH2I2 → SiHI2 + H⁻ (X = H)", "ωB97M-V": 2.94, "PBE0-D3(BJ)": 2.89, "r²SCAN-D4": 2.79, "B2GP-PLYP-D3(BJ)": 3.06, "CCSD(T)": 2.97}, {"member": "e⁻ + SiMe2I2 → SiMeI2 + CH3⁻ (X = Me)", "ωB97M-V": 3.8, "PBE0-D3(BJ)": 3.71, "r²SCAN-D4": 3.57, "B2GP-PLYP-D3(BJ)": 3.73, "CCSD(T)": 3.71}, {"member": "e⁻ + SiF2I2 → SiFI2 + F⁻ (X = F)", "ωB97M-V": 3.14, "PBE0-D3(BJ)": 2.95, "r²SCAN-D4": 2.99, "B2GP-PLYP-D3(BJ)": 3.01, "CCSD(T)": 3.15}, {"member": "e⁻ + SiCl2I2 → SiClI2 + Cl⁻ (X = Cl)", "ωB97M-V": 0.89, "PBE0-D3(BJ)": 0.78, "r²SCAN-D4": 0.7, "B2GP-PLYP-D3(BJ)": 0.82, "CCSD(T)": 0.87}, {"member": "e⁻ + SiBr2I2 → SiBrI2 + Br⁻ (X = Br)", "ωB97M-V": 0.4, "PBE0-D3(BJ)": 0.3, "r²SCAN-D4": 0.19, "B2GP-PLYP-D3(BJ)": 0.35, "CCSD(T)": 0.34}], "agreement": {"margin": 0.05, "all methods": {"on_each_member's_sign": {"agree": 5, "disagree": 0}, "on_each_pair's_order": {"agree": 9, "disagree": 0, "too_close_to_tell": 1}}, "PBE0-D3(BJ) against ωB97M-V": {"on_each_member's_sign": {"agree": 5, "disagree": 0}, "on_each_pair's_order": {"agree": 10, "disagree": 0}, "mean_difference": -0.108, "mean_absolute_difference_as_percent_of_the_mean_size": 4.8, "mean_absolute_difference_in_changes_between_members_as_percent_of_their_mean_size": 3.3}, "r²SCAN-D4 against ωB97M-V": {"on_each_member's_sign": {"agree": 5, "disagree": 0}, "on_each_pair's_order": {"agree": 10, "disagree": 0}, "mean_difference": -0.186, "mean_absolute_difference_as_percent_of_the_mean_size": 8.3, "mean_absolute_difference_in_changes_between_members_as_percent_of_their_mean_size": 2.4}, "B2GP-PLYP-D3(BJ) against ωB97M-V": {"on_each_member's_sign": {"agree": 5, "disagree": 0}, "on_each_pair's_order": {"agree": 9, "disagree": 0, "too_close_to_tell": 1}, "mean_difference": -0.04, "mean_absolute_difference_as_percent_of_the_mean_size": 3.9, "mean_absolute_difference_in_changes_between_members_as_percent_of_their_mean_size": 5.7}, "CCSD(T) against ωB97M-V": {"on_each_member's_sign": {"agree": 5, "disagree": 0}, "on_each_pair's_order": {"agree": 10, "disagree": 0}, "mean_difference": -0.026, "mean_absolute_difference_as_percent_of_the_mean_size": 1.9, "mean_absolute_difference_in_changes_between_members_as_percent_of_their_mean_size": 3.4}}}, {"quantity": "the threshold at 0 K of dissociative ionisation, in eV", "methods_and_checks": ["A threshold is the least energy that an electron has to bring for the parts at rest, with no barrier or resonance calculated, and a negative one means that the step gives out energy. Single points in PySCF, in a triple-zeta basis with diffuse functions (quadruple zeta for CCSD(T)), on ωB97X-D3(BJ) structures, with a shared spin–orbit shift and, unless the value is vertical, zero-point energy. A member may never have been made. Each ion has the lowest form that any start reached. Other isomers weren't searched for, and may lie lower. The check that follows covers only the members that are marked as within it. On 16 measured thresholds of dissociative ionisation (of halomethanes, three hydrides and three carbonyls), ωB97M-V is off by a mean of 0.25 eV (2.1%), which passes the limit of 3% that was set beforehand, as do its trends."], "members": [{"member": "e⁻ + SiH2I2 → SiHI2⁺ + H + 2 e⁻ (X = H)", "ωB97M-V": 11.04, "PBE0-D3(BJ)": 10.92, "r²SCAN-D4": 10.94, "B2GP-PLYP-D3(BJ)": 10.89, "CCSD(T)": 11.03}, {"member": "e⁻ + SiMe2I2 → SiMeI2⁺ + CH3 + 2 e⁻ (X = Me)", "ωB97M-V": 10.76, "PBE0-D3(BJ)": 10.64, "r²SCAN-D4": 10.47, "B2GP-PLYP-D3(BJ)": 10.59, "CCSD(T)": 10.71}, {"member": "e⁻ + SiF2I2 → SiFI2⁺ + F + 2 e⁻ (X = F)", "ωB97M-V": 13.99, "PBE0-D3(BJ)": 13.82, "r²SCAN-D4": 13.94, "B2GP-PLYP-D3(BJ)": 13.87, "CCSD(T)": 14.01}, {"member": "e⁻ + SiCl2I2 → SiClI2⁺ + Cl + 2 e⁻ (X = Cl)", "ωB97M-V": 11.84, "PBE0-D3(BJ)": 11.77, "r²SCAN-D4": 11.76, "B2GP-PLYP-D3(BJ)": 11.68, "CCSD(T)": 11.76}, {"member": "e⁻ + SiBr2I2 → SiBrI2⁺ + Br + 2 e⁻ (X = Br)", "ωB97M-V": 10.94, "PBE0-D3(BJ)": 10.97, "r²SCAN-D4": 10.95, "B2GP-PLYP-D3(BJ)": 10.87, "CCSD(T)": 10.92}], "agreement": {"margin": 0.05, "all methods": {"on_each_member's_sign": {"agree": 5, "disagree": 0}, "on_each_pair's_order": {"agree": 9, "disagree": 0, "too_close_to_tell": 1}}, "PBE0-D3(BJ) against ωB97M-V": {"on_each_member's_sign": {"agree": 5, "disagree": 0}, "on_each_pair's_order": {"agree": 9, "disagree": 0, "too_close_to_tell": 1}, "mean_difference": -0.09, "mean_absolute_difference_as_percent_of_the_mean_size": 0.9, "mean_absolute_difference_in_changes_between_members_as_percent_of_their_mean_size": 6.1}, "r²SCAN-D4 against ωB97M-V": {"on_each_member's_sign": {"agree": 5, "disagree": 0}, "on_each_pair's_order": {"agree": 9, "disagree": 0, "too_close_to_tell": 1}, "mean_difference": -0.102, "mean_absolute_difference_as_percent_of_the_mean_size": 0.9, "mean_absolute_difference_in_changes_between_members_as_percent_of_their_mean_size": 8.8}, "B2GP-PLYP-D3(BJ) against ωB97M-V": {"on_each_member's_sign": {"agree": 5, "disagree": 0}, "on_each_pair's_order": {"agree": 9, "disagree": 0, "too_close_to_tell": 1}, "mean_difference": -0.134, "mean_absolute_difference_as_percent_of_the_mean_size": 1.1, "mean_absolute_difference_in_changes_between_members_as_percent_of_their_mean_size": 3.3}, "CCSD(T) against ωB97M-V": {"on_each_member's_sign": {"agree": 5, "disagree": 0}, "on_each_pair's_order": {"agree": 10, "disagree": 0}, "mean_difference": -0.028, "mean_absolute_difference_as_percent_of_the_mean_size": 0.3, "mean_absolute_difference_in_changes_between_members_as_percent_of_their_mean_size": 3.3}}}, {"quantity": "the threshold at 0 K of dissociative attachment, with the electron on what remains, in eV", "methods_and_checks": ["A threshold is the least energy that an electron has to bring for the parts at rest, with no barrier or resonance calculated, and a negative one means that the step gives out energy. Single points in PySCF, in a triple-zeta basis with diffuse functions (quadruple zeta for CCSD(T)), on ωB97X-D3(BJ) structures, with a shared spin–orbit shift and, unless the value is vertical, zero-point energy. A member may never have been made. Each ion has the lowest form that any start reached. Other isomers weren't searched for, and may lie lower. Thresholds of attachment aren't checked against measurements."], "members": [{"member": "e⁻ + SiH2I2 → SiHI2⁻ + H (X = H)", "ωB97M-V": 0.82, "PBE0-D3(BJ)": 0.81, "r²SCAN-D4": 0.88, "B2GP-PLYP-D3(BJ)": 0.88, "CCSD(T)": 0.89}, {"member": "e⁻ + SiMe2I2 → SiMeI2⁻ + CH3 (X = Me)", "ωB97M-V": 1.14, "PBE0-D3(BJ)": 1.16, "r²SCAN-D4": 1.05, "B2GP-PLYP-D3(BJ)": 1.16, "CCSD(T)": 1.13}, {"member": "e⁻ + SiF2I2 → SiFI2⁻ + F (X = F)", "ωB97M-V": 3.24, "PBE0-D3(BJ)": 3.18, "r²SCAN-D4": 3.37, "B2GP-PLYP-D3(BJ)": 3.34, "CCSD(T)": 3.38}, {"member": "e⁻ + SiCl2I2 → SiClI2⁻ + Cl (X = Cl)", "ωB97M-V": 1.21, "PBE0-D3(BJ)": 1.25, "r²SCAN-D4": 1.3, "B2GP-PLYP-D3(BJ)": 1.24, "CCSD(T)": 1.23}, {"member": "e⁻ + SiBr2I2 → SiBrI2⁻ + Br (X = Br)", "ωB97M-V": 0.31, "PBE0-D3(BJ)": 0.48, "r²SCAN-D4": 0.52, "B2GP-PLYP-D3(BJ)": 0.46, "CCSD(T)": 0.39}], "agreement": {"margin": 0.05, "all methods": {"on_each_member's_sign": {"agree": 5, "disagree": 0}, "on_each_pair's_order": {"agree": 10, "disagree": 0}}, "PBE0-D3(BJ) against ωB97M-V": {"on_each_member's_sign": {"agree": 5, "disagree": 0}, "on_each_pair's_order": {"agree": 10, "disagree": 0}, "mean_difference": 0.032, "mean_absolute_difference_as_percent_of_the_mean_size": 4.5, "mean_absolute_difference_in_changes_between_members_as_percent_of_their_mean_size": 8.2}, "r²SCAN-D4 against ωB97M-V": {"on_each_member's_sign": {"agree": 5, "disagree": 0}, "on_each_pair's_order": {"agree": 10, "disagree": 0}, "mean_difference": 0.08, "mean_absolute_difference_as_percent_of_the_mean_size": 8.6, "mean_absolute_difference_in_changes_between_members_as_percent_of_their_mean_size": 10.7}, "B2GP-PLYP-D3(BJ) against ωB97M-V": {"on_each_member's_sign": {"agree": 5, "disagree": 0}, "on_each_pair's_order": {"agree": 10, "disagree": 0}, "mean_difference": 0.072, "mean_absolute_difference_as_percent_of_the_mean_size": 5.4, "mean_absolute_difference_in_changes_between_members_as_percent_of_their_mean_size": 5.3}, "CCSD(T) against ωB97M-V": {"on_each_member's_sign": {"agree": 5, "disagree": 0}, "on_each_pair's_order": {"agree": 10, "disagree": 0}, "mean_difference": 0.06, "mean_absolute_difference_as_percent_of_the_mean_size": 4.8, "mean_absolute_difference_in_changes_between_members_as_percent_of_their_mean_size": 5.8}}}]}